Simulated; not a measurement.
{"material": "P6₃/mmc Ti₂AlC(0001) on I4/mcm V₅Si₃(101)", "family": "joints between two conductors", "design": {"substrate": "V5Si3", "film": "Ti2AlC", "fit": 1}, "method": "One abrupt interface between two stoichiometric slabs in vacuum, at 0 K, with the film strained to the substrate. Each crystal was relaxed beforehand in r²SCAN+rVV10 in VASP. The learned potential PET-MAD ranked its faces and endings, and with D3 chose the arrangement, and but for a ferromagnet set the film's thinning and inner displacements and each slab's far face, which DFT holds as they are. r²SCAN+rVV10 in our DFT code (PAW, 480 eV, dipole correction) relaxed up to 6 Å on each side of the interface, and the same atoms of each slab alone, for up to three pairs of endings. The values are those of the pair with the highest work of separation less what its two cuts cost in the potential.", "check_against_measurements": {"summary": "The works were compared with published values for 30 pairs. The 6 pairs of solid elements, whose values rest on estimated surface energies, were 0.27 J/m² off (root mean square), but the 24 of a metal on a carbide, nitride or boride, mostly measured as liquid drops and then raised by 28% (the median by which the solid metals' calculated surface energies exceed their liquids' measured surface tensions), were 1.3 J/m² too high on average, and their differences hardly beat predicting none (1.15 against 1.26 J/m²). The work functions of 41 faces, nearly all of elements, were 0.31 eV off, and 0.11 eV too low on average. Works between other compounds, and the distance, are unchecked. About a fifth of the library was added after this comparison: most of its magnets, ordered alloys and semimetals, every crystal of over 24 atoms, and those with Pr, Nd or a noble gas.", "properties": {"work of separation": {"bar": "missed, with an error in a change of 1.18 J/m², against a bar of 0.45 and 1.44 for predicting no change", "least_change_taken_as_resolved": "1.45 J/m²"}, "contact potential": {"bar": "missed, with an error in a change of 0.41 eV, against a bar of 0.30 and 0.82 for predicting no change", "least_change_taken_as_resolved": "0.45 eV"}}}, "known_limit": "Where a line on other endings gives only their values, their warnings weren't printed. Such an ending may have a field, charge in its bands, next to no gap or rearranged atoms, as about half of those in a test of junctions did.", "warnings": ["Nothing tests whether the two crystals would react, or whether this interface could be grown. Other faces, endings or oxygen contents can give very different values."], "substrate": {"formula": "V5Si3", "space_group": "I4/mcm", "lattice_lengths_A": [9.34, 9.34, 4.69], "face": "(101)", "cells_in_the_ending": 1, "outer_planes_before_relaxing": "V, VSi at 0.5 Å, V₂Si at 0.8 Å, Si at 1.1 Å", "bare_work_function_eV": 4.36}, "film": {"formula": "Ti2AlC", "space_group": "P6_3/mmc", "lattice_lengths_A": [3.052, 3.052, 13.682], "face": "(0001)", "cells_in_the_ending": 1, "outer_planes_before_relaxing": "Ti, C at 1.1 Å, Ti at 2.3 Å", "bare_work_function_eV": 4.82}, "fit": "12 cells of Ti₂AlC(0001) on 2 of V₅Si₃(101), with [1-210] along [010], in 97.6 Å² and 192 atoms; the film is strained by +2.0% and −1.1% in the plane and −0.2% along its normal", "values": {"work_of_separation_J_per_m2": 4.34, "shortest_distance_across_A": 2.49, "contact_potential_eV": 0.47}, "standard_errors": {"work_of_separation_J_per_m2": 0.04, "contact_potential_eV": 0.01, "shortest_distance_across_A": 0.03}, "definitions": {"work_of_separation_J_per_m2": "The energy to part the interface into two relaxed slabs, with the film still strained.", "shortest_distance_across_A": "The shortest distance between an atom of the substrate and one of the film.", "contact_potential_eV": "The film's work function less the substrate's, on the bare faces that join.", "standard_errors": "Rough allowances for tied endings, a field in a slab or charge in r²SCAN's bands. They aren't statistical, and leave out the method's own error."}, "search": ["the learned potential PET-MAD, with D3's dispersion, relaxed 96 placings of 6 pairs of endings, and has a work of separation of 4.90 J/m² for this one", "V₅Si₃ ends, before relaxing and in one cell of its face, in V, VSi at 0.5 Å, V₂Si at 0.8 Å, Si at 1.1 Å", "Ti₂AlC ends, before relaxing and in one cell of its face, in Ti, C at 1.1 Å, Ti at 2.3 Å"], "other_endings": ["in the same DFT with V₅Si₃ ending in VSi, V₂Si at 0.4 Å, Si at 0.7 Å, V at 1.1 Å, which ranks 0.08 J/m² behind: contact potential +0.50 eV and work of separation 4.42 J/m²", "in the same DFT with V₅Si₃ ending in V, V at 0.6 Å, VSi at 1.1 Å, V₂Si at 1.4 Å, which ranks 0.42 J/m² behind: contact potential +0.98 eV and work of separation 4.09 J/m²", "another pair of endings ties with the first, in this ranking or in the potential's alone, so its values could have come first"], "bonding": "shortest distance across 2.49 Å (Ti–V, the film's atom first); contacts within 1.17 times their covalent radii and 0.7 Å of both atoms' shortest: Ti–V 19.5 per nm² at 2.49–3.33 Å, Ti–Si 16.4 per nm² at 2.51–3.11 Å", "structure": {"cell_A": [[-6.224, 6.964, 0.0], [-7.793, -6.964, 0.0], [0.0, 0.0, 38.4]], "symbols": "V Si V V Si V Si V V Si V V Si V Si V V Si V V Si V Si V V Si V V Si V Si V V Si V V Si V Si V V Si V V Si V Si V V Si V V Si V Si V V Si V V Si V Si V V Si V V Si V Si V V Si V V Si V Si V V Si V V Si V Si V V Si V V Si V Si V Al Ti C Ti Al Ti C Ti Al Ti C Ti Al Ti C Ti Al Ti C Ti Al Ti C Ti Al Ti C Ti Al Ti C Ti Al Ti C Ti Al Ti C Ti Al Ti C Ti Al Ti C Ti Al Ti C Ti Al Ti C Ti Al Ti C Ti Al Ti C Ti Al Ti C Ti Al Ti C Ti Al Ti C Ti Al Ti C Ti Al Ti C Ti Al Ti C Ti Al Ti C Ti Al Ti C Ti", "substrate_atoms": 96, "positions_from_the_learned_potential_A": [[-8.28, -4.0, 6.97], [-4.2, 0.44, 7.17], [-9.23, -1.07, 7.43], [-6.64, 0.53, 7.35], [-10.57, -3.15, 7.16], [-5.05, 2.7, 7.71], [-6.19, 4.93, 7.61], [-2.17, 1.51, 8.13], [-11.8, -1.52, 8.64], [-7.81, -4.91, 9.25], [-9.02, -2.74, 9.26], [-7.38, -0.35, 9.38], [-3.43, 3.17, 9.45], [-4.81, 1.04, 9.63], [-9.86, -0.47, 9.83], [-5.71, 3.94, 10.14], [-2.02, 1.64, 10.85], [-12.7, -0.92, 11.16], [-10.73, -2.38, 11.44], [-8.15, -1.03, 11.53], [-4.26, 2.48, 11.55], [-6.52, 1.37, 11.67], [-8.55, -3.46, 11.88], [-3.72, 0.12, 12.26], [-5.59, 4.08, 12.89], [-1.55, 0.7, 13.3], [-2.79, 2.85, 13.51], [-8.98, -1.74, 13.63], [-5.04, 1.73, 13.63], [-13.37, -0.37, 13.71], [-11.42, -1.85, 14.02], [-8.05, -4.4, 14.31], [-3.59, 0.26, 15.02], [-6.46, 4.65, 15.32], [-4.51, 3.15, 15.57], [-9.75, -2.4, 15.83], [-5.86, 1.03, 15.73], [-8.06, 0.0, 15.82], [-2.28, 2.16, 15.91], [-12.35, -1.31, 16.54], [-7.88, -4.25, 16.97], [-10.32, -0.9, 17.81], [-4.27, 1.32, 17.55], [-10.5, -3.4, 17.91], [-6.61, 0.34, 18.01], [-7.97, -1.74, 17.75], [-5.22, 3.62, 17.96], [-1.76, 1.03, 18.06], [-7.5, 2.96, 6.97], [-11.2, 0.44, 7.17], [-2.22, -1.07, 7.43], [-7.42, -6.43, 7.35], [-3.56, -3.15, 7.16], [-5.83, -4.27, 7.71], [-6.98, -2.04, 7.61], [-9.17, 1.51, 8.13], [-4.79, -1.52, 8.64], [-7.03, 2.05, 9.25], [-8.24, 4.22, 9.26], [-6.59, 6.62, 9.38], [-10.44, 3.17, 9.45], [-11.82, 1.04, 9.63], [-2.85, -0.47, 9.83], [-6.49, -3.02, 10.14], [-9.03, 1.64, 10.85], [-5.7, -0.92, 11.16], [-3.72, -2.38, 11.44], [-7.36, 5.93, 11.53], [-5.05, -4.49, 11.55], [-7.31, -5.6, 11.67], [-7.77, 3.51, 11.88], [-10.73, 0.12, 12.26], [-6.37, -2.88, 12.89], [-8.57, 0.68, 13.3], [-9.79, 2.85, 13.48], [-8.15, 5.24, 13.6], [-12.03, 1.73, 13.63], [-6.38, -0.38, 13.72], [-4.39, -1.83, 13.96], [-7.27, 2.55, 14.31], [-10.6, 0.23, 15.09], [-7.29, -2.29, 15.32], [-5.32, -3.76, 15.56], [-8.92, 4.51, 15.68], [-12.86, 1.02, 15.72], [-1.05, -0.02, 15.84], [-9.32, 2.16, 15.83], [-5.32, -1.26, 16.5], [-7.22, 2.64, 17.04], [-3.1, -0.81, 17.35], [-11.33, 1.54, 17.53], [-9.58, 3.73, 17.78], [-13.45, 0.45, 18.03], [-7.1, 5.3, 17.79], [-5.86, -3.15, 18.06], [-9.0, 1.09, 17.93], [-2.02, 0.33, 31.43], [-3.33, -0.84, 29.2], [-3.72, 0.9, 28.04], [-2.04, 0.32, 26.9], [-3.34, -0.85, 24.65], [-2.06, 0.31, 22.41], [-3.74, 0.89, 21.26], [-3.27, -0.84, 20.0], [-5.92, -3.16, 31.43], [-7.23, -4.32, 29.2], [-7.62, -2.58, 28.04], [-5.93, -3.17, 26.9], [-7.24, -4.33, 24.65], [-5.94, -3.18, 22.33], [-7.61, -2.59, 21.2], [-7.28, -4.37, 19.93], [-2.93, -2.58, 31.43], [-4.24, -3.74, 29.2], [-4.63, -2.0, 28.04], [-2.95, -2.59, 26.9], [-4.25, -3.75, 24.65], [-2.96, -2.6, 22.37], [-4.61, -2.02, 21.19], [-10.47, 3.14, 20.09], [-6.17, 4.97, 31.43], [-7.48, 3.8, 29.2], [-1.65, -1.42, 28.04], [-6.19, 4.96, 26.9], [-7.49, 3.79, 24.65], [-6.2, 4.95, 22.41], [-1.68, -1.46, 21.26], [-7.48, 3.76, 20.03], [-6.83, -6.06, 31.43], [-0.35, -0.26, 29.2], [-8.53, -5.49, 28.04], [-6.85, -6.07, 26.9], [-0.36, -0.27, 24.65], [-6.86, -6.05, 22.39], [-8.55, -5.47, 21.28], [-0.4, -0.28, 20.22], [-10.07, 1.49, 31.43], [-11.38, 0.32, 29.2], [-5.54, -4.91, 28.04], [-10.08, 1.48, 26.9], [-11.39, 0.31, 24.65], [-10.09, 1.47, 22.4], [-5.57, -4.93, 21.23], [-11.39, 0.32, 20.06], [-7.08, 2.07, 31.43], [-8.39, 0.9, 29.2], [-8.78, 2.64, 28.04], [-7.1, 2.06, 26.9], [-8.4, 0.89, 24.65], [-7.07, 2.07, 22.4], [-8.77, 2.63, 21.28], [-8.32, 0.88, 20.23], [-4.1, 2.65, 31.43], [-5.41, 1.48, 29.2], [-5.8, 3.22, 28.04], [-4.11, 2.64, 26.9], [-5.42, 1.47, 24.65], [-4.12, 2.64, 22.42], [-5.78, 3.25, 21.26], [-5.39, 1.54, 20.08], [-10.98, -1.42, 31.43], [-4.5, 4.38, 29.2], [-12.68, -0.84, 28.04], [-10.99, -1.42, 26.9], [-4.51, 4.37, 24.65], [-10.99, -1.4, 22.42], [-12.69, -0.82, 21.3], [-4.46, 4.47, 20.17], [-8.0, -0.83, 31.43], [-9.3, -2.0, 29.2], [-9.69, -0.26, 28.04], [-8.01, -0.84, 26.9], [-9.31, -2.01, 24.65], [-7.98, -0.87, 22.4], [-9.69, -0.25, 21.29], [-9.32, -1.96, 20.12], [-5.01, -0.25, 31.43], [-6.32, -1.42, 29.2], [-6.71, 0.32, 28.04], [-5.02, -0.26, 26.9], [-6.33, -1.43, 24.65], [-5.0, -0.29, 22.36], [-6.65, 0.3, 21.29], [-6.29, -1.43, 20.04], [-8.91, -3.74, 31.43], [-2.42, 2.06, 29.2], [-10.6, -3.16, 28.04], [-8.92, -3.75, 26.9], [-2.43, 2.05, 24.65], [-8.9, -3.73, 22.39], [-10.61, -3.13, 21.32], [-2.46, 2.1, 20.2]], "relaxed_positions_A": [[-8.28, -4.0, 6.97], [-4.2, 0.44, 7.17], [-9.23, -1.07, 7.43], [-6.64, 0.53, 7.35], [-10.57, -3.15, 7.16], [-5.05, 2.7, 7.71], [-6.19, 4.93, 7.61], [-2.17, 1.51, 8.13], [-11.8, -1.52, 8.64], [-7.81, -4.91, 9.25], [-9.02, -2.74, 9.26], [-7.38, -0.35, 9.38], [-3.43, 3.17, 9.45], [-4.81, 1.04, 9.63], [-9.86, -0.47, 9.83], [-5.71, 3.94, 10.14], [-2.02, 1.64, 10.85], [-12.7, -0.92, 11.16], [-10.73, -2.38, 11.44], [-8.15, -1.03, 11.53], [-4.26, 2.48, 11.55], [-6.52, 1.37, 11.67], [-8.55, -3.46, 11.88], [-3.72, 0.12, 12.26], [-5.59, 4.08, 12.89], [-1.54, 0.68, 13.32], [-2.79, 2.84, 13.51], [-8.97, -1.74, 13.64], [-5.03, 1.73, 13.64], [-13.36, -0.38, 13.72], [-11.41, -1.87, 14.03], [-8.04, -4.41, 14.33], [-3.58, 0.24, 15.03], [-6.49, 4.62, 15.34], [-4.52, 3.15, 15.61], [-9.76, -2.35, 15.89], [-5.85, 1.05, 15.77], [-8.0, -0.01, 15.77], [-2.26, 2.16, 15.9], [-12.38, -1.33, 16.48], [-7.89, -4.27, 17.0], [-10.58, -1.04, 18.07], [-4.3, 1.31, 17.61], [-10.51, -3.47, 17.94], [-6.62, 0.31, 18.04], [-8.07, -1.75, 17.79], [-5.26, 3.62, 17.99], [-1.8, 1.05, 18.06], [-7.5, 2.96, 6.97], [-11.2, 0.44, 7.17], [-2.22, -1.07, 7.43], [-7.42, -6.43, 7.35], [-3.56, -3.15, 7.16], [-5.83, -4.27, 7.71], [-6.98, -2.04, 7.61], [-9.17, 1.51, 8.13], [-4.79, -1.52, 8.64], [-7.03, 2.05, 9.25], [-8.24, 4.22, 9.26], [-6.59, 6.62, 9.38], [-10.44, 3.17, 9.45], [-11.82, 1.04, 9.63], [-2.85, -0.47, 9.83], [-6.49, -3.02, 10.14], [-9.03, 1.64, 10.85], [-5.7, -0.92, 11.16], [-3.72, -2.38, 11.44], [-7.36, 5.93, 11.53], [-5.05, -4.49, 11.55], [-7.31, -5.6, 11.67], [-7.77, 3.51, 11.88], [-10.73, 0.12, 12.26], [-6.37, -2.88, 12.89], [-8.57, 0.68, 13.3], [-9.79, 2.85, 13.48], [-8.15, 5.21, 13.61], [-12.03, 1.73, 13.65], [-6.36, -0.37, 13.73], [-4.39, -1.84, 13.98], [-7.27, 2.54, 14.32], [-10.61, 0.22, 15.06], [-7.29, -2.3, 15.33], [-5.31, -3.77, 15.62], [-8.94, 4.49, 15.71], [-12.85, 1.02, 15.76], [-1.04, -0.05, 15.85], [-9.32, 2.12, 15.85], [-5.32, -1.27, 16.47], [-7.28, 2.57, 17.15], [-3.12, -0.82, 17.38], [-11.34, 1.55, 17.6], [-9.6, 3.68, 17.8], [-13.47, 0.43, 18.07], [-7.11, 5.31, 17.82], [-5.9, -3.11, 18.11], [-9.03, 0.74, 17.81], [-2.1, 0.4, 31.51], [-3.41, -0.76, 29.27], [-3.8, 0.98, 28.12], [-2.11, 0.39, 26.97], [-3.42, -0.77, 24.73], [-2.14, 0.39, 22.49], [-3.81, 0.98, 21.32], [-3.33, -0.75, 20.05], [-6.0, -3.08, 31.51], [-7.31, -4.25, 29.27], [-7.69, -2.51, 28.12], [-6.01, -3.09, 26.97], [-7.32, -4.25, 24.73], [-6.01, -3.08, 22.41], [-7.68, -2.5, 21.28], [-7.33, -4.29, 20.02], [-3.01, -2.5, 31.51], [-4.32, -3.67, 29.27], [-4.71, -1.93, 28.12], [-3.03, -2.51, 26.97], [-4.33, -3.67, 24.73], [-3.03, -2.5, 22.45], [-4.68, -1.92, 21.25], [-10.53, 3.24, 20.17], [-6.25, 5.05, 31.51], [-7.56, 3.88, 29.27], [-1.72, -1.35, 28.12], [-6.26, 5.04, 26.97], [-7.57, 3.87, 24.73], [-6.26, 5.04, 22.47], [-1.74, -1.36, 21.34], [-7.53, 3.88, 20.11], [-6.91, -5.98, 31.51], [-0.42, -0.18, 29.27], [-8.61, -5.41, 28.12], [-6.92, -5.99, 26.97], [-0.43, -0.19, 24.73], [-6.92, -5.96, 22.47], [-8.6, -5.39, 21.37], [-0.48, -0.18, 20.27], [-10.15, 1.56, 31.51], [-11.45, 0.4, 29.27], [-5.62, -4.83, 28.12], [-10.16, 1.55, 26.97], [-11.46, 0.39, 24.73], [-10.15, 1.57, 22.47], [-5.63, -4.84, 21.31], [-11.45, 0.41, 20.17], [-7.16, 2.14, 31.51], [-8.47, 0.98, 29.27], [-8.86, 2.72, 28.12], [-7.17, 2.13, 26.97], [-8.48, 0.97, 24.73], [-7.14, 2.15, 22.44], [-8.84, 2.74, 21.33], [-8.42, 1.0, 20.22], [-4.17, 2.72, 31.51], [-5.48, 1.56, 29.27], [-5.87, 3.3, 28.12], [-4.19, 2.71, 26.97], [-5.49, 1.55, 24.73], [-4.19, 2.73, 22.47], [-5.84, 3.34, 21.3], [-5.46, 1.62, 20.12], [-11.06, -1.34, 31.51], [-4.57, 4.46, 29.27], [-12.76, -0.77, 28.12], [-11.07, -1.35, 26.97], [-4.58, 4.45, 24.73], [-11.06, -1.31, 22.5], [-12.75, -0.73, 21.36], [-4.51, 4.56, 20.19], [-8.07, -0.76, 31.51], [-9.38, -1.92, 29.27], [-9.77, -0.19, 28.12], [-8.09, -0.77, 26.97], [-9.39, -1.93, 24.73], [-8.04, -0.76, 22.45], [-9.75, -0.15, 21.35], [-9.39, -1.88, 20.2], [-5.09, -0.18, 31.51], [-6.39, -1.34, 29.27], [-6.78, 0.39, 28.12], [-5.1, -0.19, 26.97], [-6.4, -1.35, 24.73], [-5.08, -0.2, 22.41], [-6.74, 0.39, 21.31], [-6.38, -1.36, 20.09], [-8.98, -3.66, 31.51], [-2.5, 2.14, 29.27], [-10.68, -3.09, 28.12], [-9.0, -3.67, 26.97], [-2.51, 2.13, 24.73], [-8.96, -3.65, 22.47], [-10.67, -3.06, 21.38], [-2.5, 2.14, 20.25]], "largest_force_eV_per_A": 0.026}, "run_times": ["structure search with the learned potential PET-MAD and D3 (192 atoms): 618 s on 16 vCPUs (AMD EPYC).", "r²SCAN+rVV10 relaxation of a slab in our DFT code, 7 runs (96 to 192 atoms): 73 to 1,160 s each on 16 vCPUs (AMD EPYC, Intel Xeon).", "r²SCAN+rVV10 single point of a slab in our DFT code, 3 runs (192 atoms): 174 to 508 s each on 60 vCPUs (AMD EPYC, Intel Xeon).", "r²SCAN+rVV10 single point of a slab in our DFT code, 4 runs (96 atoms): 85 to 135 s each on 16 vCPUs (AMD EPYC)."]}